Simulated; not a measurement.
{"formula": "YSc2Ga6", "space_group": "P6/mmm", "property": "Bader charges", "method": {"name": "r²SCAN, with Bader's analysis of the density", "program": "our DFT code", "known_error": "In our tests on over 100 crystals, our DFT code's and VASP's mean charges of an element differed by 0.01 e in the median, and by about 0.3 e at most, in perchlorates, where our DFT code's match a calculation with all the electrons."}, "notes": ["A Bader charge is not an oxidation state: in a salt it's usually smaller, and in an alloy it also counts how the atoms share the space.", "Our own script averages the atoms' charges, and gives any maximum of the density on a bond between two like atoms of a non-metal or metalloid to those atoms.", "Electrons between the atoms, as in an electride, count as an atom's unless the density has a maximum there."], "values": {"mean_charges_e": {"Y": 1.5, "Sc": 1.46, "Ga": -0.74}, "mean_basin_volumes_Å3": {"Y": 15.7, "Sc": 12.5, "Ga": 21.0}}, "structure": {"cell": {"a": 7.375, "c": 3.54}, "sites": [["Y", "1a", 0, 0, 0], ["Sc", "2c", "1/3", "2/3", 0], ["Ga", "6k", 0.3364, 0, 0.5]], "relaxed_in": "r²SCAN", "starting_structure": "a calculated one from the Alexandria database"}, "ground_state": {"method": "r²SCAN", "program": "our DFT code", "energy_above_hull_meV_per_atom": 45, "magnetic_order": "none"}, "run_times": {"this_property": ["Our DFT code, r²SCAN single point with Bader charges (9 atoms, 686 k-points): 18 s on 4 vCPUs (AMD EPYC)."]}}